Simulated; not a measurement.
{"formula": "HfVCo", "space_group": "Amm2", "property": "magnetic moments under pressure", "method": {"name": "r²SCAN, from cells of slightly less and more volume with the shape and atoms relaxed, at 0 K", "program": "dft", "known_error": "In our tests of r²SCAN on three strongly magnetic metals, the net moment's fall with pressure was within 12% of the measured one in two of them, but three times too small in YFe₂, and in 29 crystals whose d ln m/d ln V was 1 or more, another meta-GGA found no magnetic order in half, and typically differed by a factor of two in the rest."}, "notes": ["The values leave out spin–orbit coupling.", "The remaining notes are on the crystal's structure and ground state.", "r²SCAN puts the magnetic metals Cr, Fe and Co too low in energy beside many of their compounds, so one that has been made can seem unstable, most of all where that element is among its competing phases.", "r²SCAN can give a metal moments that are too large, or that the real one lacks, and can choose the wrong order."], "values": {"log_moment_slope_with_log_volume": 4.87, "hydrostatic_bulk_modulus_GPa": 160}, "structure": {"cell": {"a": 8.276, "b": 5.067, "c": 8.446}, "sites": [["Hf", "4c", 0.1963, 0, 0], ["Hf", "4c", 0.3178, 0, 0.3372], ["V", "2a", 0, 0, 0.4953], ["V", "2b", 0.5, 0, 0.8168], ["V", "4d", 0, 0.246, 0.2518], ["Co", "4c", 0.2528, 0, 0.6688], ["Co", "4e", 0.5, 0.2433, 0.0723]], "relaxed_in": "r²SCAN", "starting_structure": "a calculated one, made by putting other elements into a structure from the Materials Project or the Crystallography Open Database and relaxing it with the learned potential PET-OMat"}, "ground_state": {"method": "r²SCAN", "program": "dft", "energy_above_hull_meV_per_atom": 84, "magnetic_order": "antiferromagnetic"}, "notes_on_the_results": {"notes": ["With 2% less and more volume (steps of 0.02 in ln V), and the shape and atoms relaxed, in the same magnetic order, the pressure changes by +3.36 and −3.06 GPa, which is a bulk modulus of 160 GPa. Each 1% of volume changes a by 0.24%, b by 0.41% and c by 0.35%.", "The integral of the spin density's size, which is 0.51 μB per atom, changes by −9.88% when squeezed and by +9.59% when stretched, so d ln m/d ln V is 4.87.", "The remaining notes are on the crystal's structure and ground state.", "Another structure of this formula, one from Alexandria in space group Imma, lies 24 meV per atom below the crystal."]}, "run_times": {"this_property": ["r²SCAN relaxation in a fixed cell, 8 runs (24 atoms, 240 k-points, spin-polarised): from 2.6 min (1 step) to 4.8 min (4 steps) on 16 vCPUs (Intel Xeon), summing to 29 min."]}}